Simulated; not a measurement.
{"formula": "CaEuBi", "space_group": "I4/mmm", "property": "band gap", "method": {"name": "HSE06, without phonons or spin–orbit coupling", "program": "our DFT code", "known_error": "In our tests on three rock-salt chalcogenides of divalent europium, HSE06's gap was 1 to 1.5 eV narrower than the measured one, and we have no test on its other compounds."}, "notes": ["Whether the gap is direct is judged in the zone of the magnetic cell, which is twice as large as the crystal's primitive cell and folds its bands.", "With divalent europium this gap depends on the code: VASP's is usually about 0.3 eV narrower than our DFT code's.", "Spin–orbit coupling, which is left out, may narrow or close this gap.", "In our tests on 266 insulators with bismuth, it took 0.45 eV off the gap in the median, and up to 1.7.", "HSE06 with spin–orbit coupling isn't set up here for magnets.", "The remaining notes are on the crystal's structure and ground state.", "r²SCAN can make the volume of a compound of divalent Eu 5% too small."], "caution": "The crystal's structure or ground state is in some doubt; see the notes after the results.", "structure": {"cell": {"a": 4.839, "c": 17.357}, "sites": [["Ca", "4c", 0, 0.5, 0], ["Eu", "4e", 0, 0, 0.1746], ["Bi", "4e", 0, 0, 0.3666]], "relaxed_in": "r²SCAN+rVV10", "starting_structure": "a calculated one from the Open Quantum Materials Database"}, "values": {"band_gap_eV": 0.41, "gap_type": "indirect", "least_direct_gap_eV": 0.69, "band_gap_with_spin_orbit_eV": null}, "ground_state": {"method": "r²SCAN+rVV10", "program": "our DFT code", "energy_above_hull_meV_per_atom": 0, "band_gap_eV": 0.0, "band_gap_with_spin_orbit_eV": 0.0, "magnetic_order": "antiferromagnetic"}, "notes_on_the_results": {"notes": ["The remaining notes are on the crystal's structure and ground state.", "r²SCAN puts europium's filled 4f states too high, which often closes a gap. In that functional the crystal's electrons nearly fill whole bands, so the real one may well be a semiconductor.", "Spin–orbit coupling takes the ground state's density of states at the Fermi level from 0.21 to 0.94 per eV per atom. So large a change may come from a sharp peak, and is then unreliable.", "r²SCAN+rVV10 can choose the wrong magnetic order in a metal."]}, "run_times": {"this_property": ["Our DFT code, HSE06 single point with band energies, 4 runs (12 atoms, 36 k-points, spin-polarised): from 39 s (bands at 10 k-points) to 2.1 min (bands at 3 k-points) on 16 vCPUs, summing to 5.3 min.", "Our DFT code, HSE06 single point with band energies (12 atoms, 36 k-points, bands at 5 k-points, spin-polarised): 73 s on 32 vCPUs (Intel Xeon).", "Our DFT code, PBEsol+U single point, 2 runs (12 atoms, 9 k-points, spin-polarised): 9 to 17 s each on 4 vCPUs (Intel Xeon).", "Our DFT code, PBEsol+U search for the lowest filling of the orbitals (12 atoms, 9 k-points, spin-polarised, light settings): 67 s on 4 vCPUs (Intel Xeon).", "Together these used 2.2 vCPU-hours."]}}